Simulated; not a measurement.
{"fragment": "HCO", "formula": "CHO", "covered_by": "dmbd*, 2 in the cell, or 1.2 a nm²", "abbreviations": {"dmbd": "2,3-dimethylbutadiene, C6H10"}, "face": "Ru(10-15)", "about": "Part of a network of reactions for the thermal atomic layer deposition of Ru on itself. The slab was cut from the crystal at rev-vdW-DF2's lattice (a = 2.711, c = 4.276 Å), and is 7.2 Å thick, with its lowest 50% of atoms held. It has narrow (0001) terraces, between steps of both close-packed sorts. In rev-vdW-DF2's tests of this slab with Cl, CO and an adatom, a finer k-mesh than the energies' moved an energy of adsorption by up to 0.01 eV (0.6%), a wider cell (where the site was the same) by 0.01 eV (0.6%), and more held layers by 0.13 eV (7.0%), where the percentages are of those energies' mean size.", "method": "Plane-wave PAW DFT in our DFT code. rev-vdW-DF2 made the structures and vibrations, from starts that learned potentials proposed, and r²SCAN+rVV10, optB88-vdW and RPBE are single points on those structures. optB88-vdW is close kin to rev-vdW-DF2, so their agreement shows little. RPBE has no dispersion, so it binds large fragments too weakly, to the slab and to each other. A star marks what is adsorbed. Energies are electronic, with no zero-point energy unless they say so. PET-MAD ran with D3 dispersion. The slab is Ru100, with its lowest 50 atoms held, in a cell of 1.69 nm² by 25 Å, with a dipole correction. Its k-mesh is 2×2 shifted for structures and 2×2 shifted for energies, which are extrapolated from a Gaussian smearing of 0.2 eV. Each energy had a search for lower electronic states. rev-vdW-DF2's also tested for a magnet, and the other methods have spin only where it found one. In a bond or a structure the slab's atoms are marked (s) and the layer's (l), and z is from the slab's highest atom under the layer alone. Atoms count as bonded within 1.22 times the sum of their covalent radii plus 0.1 Å, and hollows of different stacking aren't told apart. Wavenumbers are with the slab held still, so by the reduced mass the stretch of a bond to one of its atoms is too low, by up to about half where that atom is much the lighter. The layer is held still too, so the stretch of a heavy atom's bond to one of its light atoms can be several times too low. The layer's copies are spectators, and whatever the equation names is added to them. Every structure has that same count, which stay whole on the slab but are arranged anew, and its energy is taken against the layer alone, as its own search arranged it, which needn't be the lowest way. What is added can squeeze the spectators into the rest of a small cell, which can cost more than on a wide face at this coverage. Only a metal atom that is added, bare or in a complex, may bond to spectators, and not if one of its ligands is their like. Any other bond to one counts as another species, and so as another step. Whether such a layer would form, or last at a process's temperature, isn't tested here.", "the_layer_alone_in_rev-vdW-DF2": {"copies_by_their_bonds": {"C to 1 Ru (×3); C to 2 Ru": 1, "C to 1 Ru (×2); C to 2 Ru (×2)": 1}}, "known_errors": ["Against 9 binding energies of H, O and small molecules on Ru, Rh and Ir, derived from measurements, the mean absolute error was 0.33 eV (29% of the mean size) in rev-vdW-DF2, 0.49 (43%) in r²SCAN+rVV10, 0.33 (29%) in optB88-vdW and 0.29 (25%) in RPBE. In rev-vdW-DF2, all of them were too strong. RPBE's error is mostly that of NH₃ and two alkanes, which it binds too weakly or not at all. In rev-vdW-DF2, 7 differences between them of over 0.2 eV (0.61 on average) were 25% off, and 100% had the right sign. So rev-vdW-DF2 missed our pass mark (0.2 eV and 25%, with differences under 50% off and 85% right in sign). Trends between faces are barely tested. No measured case had a halogen, a precursor or a large ligand, or was on Mo or a compound.", "That check is of clean faces. Among spectators only two values were checked, water's binding among O on Ru and CO's barrier to burning among O on Rh (with 0.44 of a layer, against the measured 0.5), and the mean absolute error was 0.18 eV (20% of the mean size) in rev-vdW-DF2, 0.33 (37%) in r²SCAN+rVV10, 0.18 (21%) in optB88-vdW and 0.27 (30%) in RPBE. These are too few for a pass.", "A lower arrangement may exist. A fragment that is no step's reactant has seldom had such a start.", "Of 161 random states and tops on covered faces, a search twice as long from another seed found one lower by over 0.1 eV for 29 (18%), by 1.12 eV at most, and only a higher one for 25. It found one for 1 of the 2 that had none.", "In 14 random cases with no spin in the narrower cells, VASP's r²SCAN+rVV10 gave the saddles' heights over their two ends within 0.008 eV of this program's on average (1.0% of their mean size), and 0.04 eV at worst."], "search": "The learned potential PET-MAD relaxed 66 starts, and then 32 changes to the lowest. Some were set aside, as it broke up (6 starts); it bonded to a spectator (1 start); a spectator broke up (1 start). Another learned potential relaxed the lowest again. DFT relaxed 4 of the proposed structures.", "reaction": "CH4(g) + H2O(g) → HCO* + 2.5 H2(g)", "its_energy_eV": {"covered": {"rev-vdW-DF2": 0.58, "r²SCAN+rVV10": 0.59, "optB88-vdW": 0.64, "RPBE": 1.51, "range": "0.93 eV, 112% of their mean size (0.06 eV without RPBE)", "signs": "agree"}, "clean": {"rev-vdW-DF2": 0.64, "r²SCAN+rVV10": 0.65, "optB88-vdW": 0.71, "RPBE": 1.53}}, "rise_from_the_clean_face_eV": {"rev-vdW-DF2": -0.06, "r²SCAN+rVV10": -0.06, "optB88-vdW": -0.07, "RPBE": -0.01, "range": "0.06 eV, of values near zero (0.01 eV without RPBE)", "signs": "too near zero to tell"}, "in_rev-vdW-DF2": {"bonded": "C to 3 Ru; H to 1 Ru; O to 2 Ru", "bonded_on_the_clean_face": "C to 3 Ru; H to 1 Ru; O to 2 Ru", "bonds_to_the_slab_Å": {"C1–Ru(s)": [2.08, 2.08, 2.24], "H2–Ru(s)": [1.88], "O3–Ru(s)": [2.16, 2.17]}, "own_bonds_Å": {"C1–H2": 1.21, "C1–O3": 1.37}, "bader_charge_e": -0.85, "bader_charges_e": {"C1": 0.16, "H2": -0.01, "O3": -1.0}, "work_function_eV": {"the_layer_alone": 4.11, "with_it": 4.11}, "wavenumbers_cm-1": "259 267 348 368 497 578 948 1377 1931", "to_the_nearest_spectators_Å": ["H2–H(l) 2.94", "O3–C(l) 4.36"], "structure_Å": "C1 0.00 0.00 0.01; H2 -0.85 -0.46 0.73; O3 0.94 0.52 0.86; Ru(s) 0.80 -1.16 -1.53; Ru(s) -0.54 1.30 -1.53; Ru(s) -1.85 -0.99 -0.77; Ru(s) 2.76 -0.03 -0.16; Ru(s) 1.48 2.36 -0.15; H(l) -1.94 -2.60 2.41; C(l) 3.55 -2.82 1.88"}, "notes": ["Some of the clean face's values are from a cell of another width."], "run_times": ["a search for a fragment's layers with the learned potential PET-MAD (180 atoms): 2,942 s on 16 vCPUs (AMD EPYC).", "anneals by molecular dynamics, and relaxations with a learned potential, and not DFT (132 atoms): 115 s on one shared H100.", "relaxations with a learned potential, and not DFT, 2 runs (132 to 135 atoms): 1 to 2 s each on one shared H100.", "rev-vdW-DF2 relaxation of a slab in our DFT code, 8 runs (132 to 135 atoms): 190 to 761 s each on 16 vCPUs (AMD EPYC, Intel Xeon).", "rev-vdW-DF2 single point on a slab in our DFT code, with a search for lower electronic states, 3 runs (132 to 135 atoms): 56 to 665 s each on 16 vCPUs (AMD EPYC).", "a search for a fragment's poses with the learned potential PET-MAD (103 atoms): 202 s on 16 vCPUs (AMD EPYC).", "a search for a fragment's poses among spectators with the learned potential PET-MAD (135 atoms): 676 s on 16 vCPUs (Intel Xeon).", "r²SCAN+rVV10 single point on a slab in our DFT code, with a search for lower electronic states, 2 runs (132 to 135 atoms): 316 to 345 s each on 16 vCPUs (AMD EPYC).", "optB88-vdW single point on a slab in our DFT code, with a search for lower electronic states, 2 runs (132 to 135 atoms): 83 to 97 s each on 16 vCPUs (AMD EPYC).", "RPBE single point on a slab in our DFT code, with a search for lower electronic states, 2 runs (132 to 135 atoms): 42 to 257 s each on 16 vCPUs (AMD EPYC, Intel Xeon).", "rev-vdW-DF2 force constants of an adsorbate by finite differences in our DFT code (135 atoms): 1,127 s on 16 vCPUs (Intel Xeon)."]}